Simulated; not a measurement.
{"formula": "Sr2SnO4", "space_group": "P4_2/ncm", "property": "Seebeck coefficient against doping and temperature", "of": {"carriers": "holes"}, "method": {"name": "Boltzmann equation at a constant relaxation time, on HSE06's bands with spin–orbit coupling, as our own script fitted them to its levels and r²SCAN's", "program": "The DFT code and BoltzTraP2 26.3.1"}, "notes": ["BoltzTraP2 interpolated the bands from 54 k-points that symmetry leaves distinct, and misses further points near the edges by about 6 meV.", "Each mass is that of one parabolic band with as many holes and the same conductivity or Seebeck coefficient.", "The values without an axis are for grains of all orientations side by side.", "While one sign of carrier conducts, the coefficient depends on how the relaxation time changes with energy, and not on its length. The second set of values has scattering in proportion to the density of states, which in doped crystals missed measurements by more, nearly always falling short, and sometimes had the wrong sign.", "Doping only moves the Fermi level in the static crystal's bands, which is crude at 10²¹ per cm³. Phonon drag and polarons are left out, and whether the crystal can be so doped or so heated isn't calculated.", "The remaining notes are on the crystal's structure and ground state.", "The gap in r²SCAN is typically 20 to 30% too narrow, by our tests."], "caution": "Some of these results are doubtful; see the notes after them.", "structure": {"origin_choice": 2, "cell": {"a": 5.772, "c": 12.503}, "sites": [["Sr", "8i", 0.0116, 0.0116, 0.1468], ["Sn", "4c", 0, 0, 0.5], ["O", "4a", 0.75, 0.25, 0], ["O", "4e", 0.25, 0.25, 0.4753], ["O", "8i", 0.0364, 0.0364, 0.6628]], "relaxed_in": "r²SCAN", "starting_structure": "a calculated one from the Materials Project"}, "values": {"net_doping_per_cm3": [1e+18, 1e+19, 1e+20, 1e+21], "seebeck_coefficient_microvolt_per_K": {"300 K": [713, 515, 323, 155], "600 K": [814, 616, 418, 224], "900 K": [869, 671, 473, 277]}, "seebeck_coefficient_with_scattering_by_density_of_states_microvolt_per_K": {"300 K": [595, 397, 205, 41], "600 K": [721, 523, 325, 135], "900 K": [788, 589, 392, 198]}, "seebeck_coefficient_by_axis_microvolt_per_K": {"a": {"300 K": [742, 544, 352, 176], "600 K": [836, 638, 440, 245], "900 K": [892, 694, 496, 300]}, "c": {"300 K": [690, 492, 300, 132], "600 K": [787, 589, 391, 197], "900 K": [834, 636, 438, 241]}}, "conductivity_over_relaxation_time_1e18_per_ohm_m_s": {"300 K": [0.006, 0.059, 0.57, 4.3], "600 K": [0.0028, 0.028, 0.28, 2.5], "900 K": [0.0019, 0.019, 0.19, 1.8]}, "conductivity_over_relaxation_time_by_axis_1e18_per_ohm_m_s": {"a": {"300 K": [0.004, 0.04, 0.39, 3.3], "600 K": [0.0023, 0.023, 0.23, 2.1], "900 K": [0.0017, 0.017, 0.17, 1.7]}, "c": {"300 K": [0.0099, 0.098, 0.93, 6.4], "600 K": [0.0039, 0.039, 0.38, 3.3], "900 K": [0.0023, 0.023, 0.22, 2.1]}}, "fermi_level_below_the_valence_band_top_eV": {"300 K": [-0.14, -0.08, -0.02, 0.04], "600 K": [-0.38, -0.26, -0.14, -0.01], "900 K": [-0.63, -0.45, -0.27, -0.09]}, "conductivity_mass_in_electron_masses": {"300 K": [4.7, 4.7, 5.0, 6.5], "600 K": [9.9, 9.9, 10, 11], "900 K": [15, 15, 15, 16]}, "seebeck_mass_in_electron_masses": {"300 K": [5.5, 5.5, 5.7, 6.4], "600 K": [6.0, 6.0, 6.0, 5.9], "900 K": [6.1, 6.1, 6.1, 6.1]}, "highest_power_factor_over_relaxation_time_1e10_W_per_m_K2_s": {"300 K": 11, "600 K": 13, "900 K": 14}, "doping_at_that_power_factor_per_cm3": {"300 K": 8e+20, "600 K": 1e+21, "900 K": 1e+21}, "seebeck_coefficient_at_that_power_factor_microvolt_per_K": {"300 K": 168, "600 K": 224, "900 K": 277}, "gap_of_these_bands_eV": 4.57}, "ground_state": {"method": "r²SCAN", "program": "dft", "energy_above_hull_meV_per_atom": 0, "magnetic_order": "none"}, "notes_on_the_results": {"notes": ["The bands are r²SCAN's, corrected by a fit to HSE06's own levels at 46 k-points. Near the edges the fit misses a point that is left out of it by about 9 meV, on average.", "The bands have a gap of 4.57 eV, against a gap of 3.62 eV in r²SCAN with spin–orbit coupling.", "Within 0.3 eV of their top, the valence bands have maxima at Γ (one valley), at M (one valley, shared by 2 bands, 0.07 eV lower), at M (one valley, 0.14 eV lower), at A (one valley, 0.14 eV lower) and further off at other points. Near the valence band's top the fit misses one of HSE06's own levels by 40 meV, so a valley there may be only the fit's, and the holes' masses and coefficients may be well off. Valleys with a barrier of under 15 meV between them count as one.", "The highest power factor is sought among the dopings of 10¹⁷ to 10²¹ per cm³ that give the coefficient the carriers' own sign, and leave the Fermi level within 0.5 eV of the gap. At 600 and 900 K it is still rising at one of those limits."], "on_the_method": {"known_error": "In our only tests with gaps over 1 eV in r²SCAN, on three oxides and TiCoSb, whose gaps reach 2.2 eV, it fell short of all 14 measured coefficients, typically by a third."}}, "run_times": {"this_property": ["r²SCAN+SOC single point with band energies, 4 runs (28 atoms, 32 k-points): from 22 s (bands at 4 k-points) to 61 s (bands at 49 k-points) on 16 vCPUs (AMD EPYC), summing to 2.5 min.", "Gaussian-process model of a hybrid's correction to the bands, 4 runs: 1 to 2 s each on 4 vCPUs (Intel Xeon), summing to 5 s.", "HSE06+SOC single point with band energies, 6 runs (28 atoms, 8 k-points, light settings): from 99 s (bands at 6 k-points) to 2.9 min (bands at 9 k-points) on 32 vCPUs (AMD EPYC), summing to 13 min.", "BoltzTraP2, band interpolation and Boltzmann transport (28 atoms, 28 bands, 54 irreducible k-points): 6 s on 4 vCPUs (Intel Xeon).", "BoltzTraP2, band interpolation and search for valleys (28 atoms, 28 bands, 54 irreducible k-points): 2 s on 4 vCPUs (Intel Xeon).", "Together these used 7.6 vCPU-hours."]}}